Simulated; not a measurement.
{"title": "The resistivity that dilute Os adds to Cu", "method": "Plane-wave PAW DFT in our DFT code, at 570 eV with a Fermi–Dirac smearing of 0.1 eV. In a small cell of 64 sites, r²SCAN relaxed each defect from one or more shaken starts with no symmetry, and the lowest end was searched for lower electronic and magnetic states in each functional but LAK, which is run without spin, and only where r²SCAN finds no moment. A moment that gains under 0.01 eV is dropped. That form, and up to two within 0.2 eV of it, were then relaxed with their symmetry held in a large cell of 216 sites at the crystal's own lattice, which chose between them. The resistivity is that of a lone defect in the infinite metal, to all orders in the large cell's self-consistent potential (on 4×4×4 k-points), and is averaged over its equivalent sites and orientations. One at.% is one defect for each 100 of the crystal's atoms. PBEsol, RPBE and LAK take the same structure, scaled to their own volume of the crystal. It's the cold, dilute limit, with no phonons, clusters or Kondo effect, and with no spin–orbit coupling unless that is named.", "our tests": "In our r²SCAN tests on about ten symmetric defects in six good metals, a denser mesh or a smearing of 0.04 eV changed the resistivity by at most 2%, and a cell of half the size by at most 4% (or 5% for one very weak scatterer). On 28 impurities' places, about twice as many fresh starts of the same kinds found nothing lower by more than about 0.01 eV, but other kinds of start often did. The functionals' spread is no bound on the error. Where H, B, C, N, O, F, P, S, Cl or Ar stands for a host atom, it was also searched from farther off that site. That found a lower form or pair at about one site in five, as their records say. Other guests had that search only in a few roomy hosts. About 600 of the searched sites also had a wider search in VASP, which led to a still lower form or pair at about 4% of them, so some of the rest probably have one too.", "lab check": "This method passed its lab check on elemental metals. The main method differed from the measured residual resistivities of 67 solutes and vacancies, in 12 elemental metals, by 30% on average, where our limit for passing is 35%. The 6 vacancies were off by a factor of 1.6 on average (5 too high), and the 12 solutes in cobalt by a factor of 1.6 on average (11 too low). The worst was a magnetic solute, too low by a factor of 4.9 in r²SCAN, but within a quarter in three other functionals. The main method differed from 6 less certain values, among them Ru's only two, by a factor of 2.3 on average. We found no measurement for Rh, Ir or a compound.", "host": {"formula": "Cu", "structure": "fcc", "space group": "Fm-3m (225)", "a, b and c in r²SCAN, Å": [3.576, 3.576, 3.576]}, "defects": [{"defect": "Os on the Cu site", "the added resistivity in the dilute limit, in µΩ·cm per at.%, as a mean over directions": {"r²SCAN": 11.5, "PBEsol": 11.5, "RPBE": 11.6, "LAK": 11.8}, "the methods' range, as % of their mean": 3, "that resistivity from the small cell, in r²SCAN": {"relaxed": 11.8, "with the host's atoms left on their sites": 11.8, "relaxed, with spin–orbit coupling": 11.8}, "the relaxed defect, in r²SCAN": {"nearest atoms' distances from it, Å (and those of their sites in the perfect crystal)": ["12 Cu at 2.56 (2.53)"], "largest move of a host atom, Å": 0.03, "swelling of the crystal at a fixed number of sites, Å³, from the stress": 3.8, "Bader charge, e": -0.42}, "search": {"starts": 1}}], "series": ["The resistivity of Os in place of an atom in conductors for wiring", "The resistivity of foreign atoms on the Cu site of Cu"], "structures, in r²SCAN": {"crystal": {"primitive vectors, Å": [[0.0, 1.7879, 1.7879], [1.7879, 0.0, 1.7879], [1.7879, 1.7879, 0.0]], "atoms, Å": ["Cu 0 0 0"], "supercell, in primitive vectors": [[6, 0, 0], [0, 6, 0], [0, 0, 6]]}, "Os on the Cu site": {"place in the crystal, Å": [0.0, 0.0, 0.0], "nearest atoms, from there": ["Os 0 0 0", "Cu 1.807 1.807 0", "Cu -1.807 -1.807 0", "Cu 1.807 0 1.807", "Cu 0 -1.807 1.807", "Cu -1.807 0 -1.807", "Cu 0 1.807 -1.807", "Cu 0 1.807 1.807", "Cu -1.807 0 1.807", "Cu -1.807 1.807 0", "Cu 0 -1.807 -1.807", "Cu 1.807 0 -1.807", "Cu 1.807 -1.807 0", "Cu 0 0 3.584", "Cu 0 3.584 0", "Cu -3.584 0 0", "Cu 3.584 0 0", "Cu 0 -3.584 0", "Cu 0 0 -3.584"]}}, "run_times": ["r²SCAN relaxation of the perfect crystal in our DFT code (1 atoms): 4 s on 8 vCPUs (AMD EPYC).", "r²SCAN relaxations from several starts, without symmetry, in our DFT code (64 atoms): 523 s on 16 vCPUs (AMD EPYC 9R45).", "r²SCAN search for lower electronic states in our DFT code (64 atoms): 391 s on 16 vCPUs (Intel Xeon).", "PBEsol stresses of the perfect crystal, for its volume, in our DFT code (1 atoms): 5 s on 8 vCPUs (AMD EPYC).", "PBEsol search for lower electronic states in our DFT code (64 atoms): 259 s on 16 vCPUs (Intel Xeon Platinum 8488C).", "RPBE stresses of the perfect crystal, for its volume, in our DFT code (1 atoms): 6 s on 8 vCPUs (AMD EPYC).", "RPBE search for lower electronic states in our DFT code (64 atoms): 118 s on 16 vCPUs (AMD EPYC).", "r²SCAN relaxation in our DFT code (216 atoms): 153 s on 16 vCPUs (Intel Xeon 6975P-C).", "r²SCAN residual resistivity in our DFT code, 3 runs (64 to 216 atoms): 41 to 523 s each on 16 vCPUs (Intel Xeon).", "PBEsol residual resistivity in our DFT code (216 atoms): 464 s on 16 vCPUs (Intel Xeon).", "RPBE residual resistivity in our DFT code (216 atoms): 506 s on 16 vCPUs (Intel Xeon).", "LAK stresses of the perfect crystal, for its volume, in our DFT code (1 atoms): 6 s on 8 vCPUs (AMD EPYC).", "LAK residual resistivity in our DFT code (216 atoms): 502 s on 16 vCPUs (Intel Xeon 6975P-C).", "r²SCAN+SOC residual resistivity in our DFT code (64 atoms): 504 s on 16 vCPUs (Intel Xeon 6975P-C).", "r²SCAN single point on the perfect supercell in our DFT code, 2 runs (64 to 216 atoms): 12 to 35 s each on 16 vCPUs (AMD EPYC).", "PBEsol single point on the perfect supercell in our DFT code (216 atoms): 30 s on 16 vCPUs (AMD EPYC).", "RPBE single point on the perfect supercell in our DFT code (216 atoms): 32 s on 16 vCPUs (AMD EPYC).", "r²SCAN stresses of the perfect crystal, for its volume, in our DFT code (1 atoms): 7 s on 8 vCPUs (AMD EPYC)."]}